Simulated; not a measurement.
{"material": "amorphous Sb₄₀Se₃₇Te₂₃", "family": "infrared chalcogenide glasses", "design": {"base": "Sb", "second": "Te", "second_percent": 23, "third": "Se", "third_percent": 37, "fourth": null, "fourth_percent": 0}, "nominal_atomic_percent": {"Sb": 40.0, "Se": 37.0, "Te": 23.0}, "method": "One cell of this glass, which learned potentials quenched from the melt and DFT then relaxed. One cell's values scatter about the glass's. The melts were cooled under a load, which was chosen to bring six trial glasses near their measured densities. So fast a quench leaves more disorder than a real glass has, and the composition may really crystallise or unmix. The cells were relaxed in r²SCAN+rVV10 at one k-point, without spin, first by VASP and then more tightly by our DFT code, which moved this cell's atoms by up to 0.55 Å. The density, the neighbours, the spectrum and HSE06's levels are our DFT code's, of the cells as it left them. The moduli, the formation energy and any dielectric constant are VASP's, of the cells as VASP had left them. A cell counts as relaxed if no force is over 0.15 eV/Å. A learned potential proposes how the ions follow a strain or a field, and directions in which it slides are pinned. That can leave one cell's modulus a fifth too high. The moduli are Voigt's averages, an upper bound. Neighbours are counted within 0.4 Å of the sum of their covalent radii but not across four-membered rings, and their means are over the atoms. The mean bond length averages each kind of bond's median. The formation energy is from the elements' crystals and molecules, whose runs had their own cutoff and k-meshes, with no correction. The electrons' responses are plain r²SCAN's. The spectrum is our DFT code's, of independent electrons on a 2×2×2 mesh, with the empty bands raised by HSE06's shift. Tauc's line is fitted where α is 100,000 to 400,000 per cm. The index is at 1550 nm, from that spectrum alone. The index leaves out the defects' absorption, below the Tauc gap or under 0.25 eV in r²SCAN. From that cut up to the foot of the range of Tauc's fit, or to 0.2 eV above the cut if that is higher, ε₂ is capped by a curve of Tauc's form, (1 − cut/E)², which is scaled to meet the spectrum there, so that ε₂ falls to zero with no step. That shape is a choice. The cut, and the share of ε₂ that the cap keeps, are the whole glass's. A nearly gapless cell's index can be a fifth from the others'. In plain r²SCAN this cell's gap is 0.78 eV at Γ, but 0.61 eV on the spectrum's mesh, so a gap at Γ overstates its band gap.", "check_against_measurements": {"summary": "Against measurements on chalcogenide films and glasses, this method's mean error, and its root-mean-square error in a change, were: density 3% low and 4% (32 cases, and 1 with no value); Young's modulus 14% low and 20% (32 cases); index 7% high and 11% (18 cases); dielectric constant κ 4% high and 24% (8 cases, and 2 with no value); Tauc gap 22% low and 29% (27 cases). Over amorphous materials of all sorts, they were 1% high and 2% for 50 bond lengths, and 1% high and 13% for 53 coordination numbers. Between like materials the Tauc gap did no better than predicting no change. There were too few cases to judge dielectric constant κ. No formation energy or thermal conductivity was compared. The check didn't have the cap on the spectrum, or our DFT code's relaxation, spectra and levels, so the errors with those are untested.", "properties": {"density": {"bar": "met", "least_change_taken_as_resolved": "10%"}, "Young's modulus": {"bar": "missed, with an error in a change of 20%, against a bar of 13% and 44% for predicting no change", "least_change_taken_as_resolved": "22%"}, "refractive index": {"bar": "missed, with an error in a change of 11%, against a bar of 3.5% and 22% for predicting no change", "least_change_taken_as_resolved": "13%"}, "mean bond length": {"bar": "missed, with an error in a change of 2.7% among films, against a bar of 2% and 22% for predicting no change", "least_change_taken_as_resolved": "4%"}, "mean coordination number": {"bar": "missed, with an error in a change of 13% (15% among films), against a bar of 10% and 69% for predicting no change", "least_change_taken_as_resolved": "17%"}}, "failed": {"Tauc gap, between like materials": "an error in a change of 29%, against a bar of 9% and 24% for predicting no change"}}, "atoms_in_the_cell": {"Sb": 40, "Se": 37, "Te": 23}, "density_g_per_cm3": 5.464, "youngs_modulus_gpa": null, "mean_coordination": 2.56, "mean_bond_length_angstrom": 2.743, "formation_energy_ev_per_atom": -0.12, "refractive_index": 3.872, "tauc_gap_ev": 0.96, "bulk_modulus_gpa": null, "shear_modulus_gpa": null, "hse06_gap_between_levels_at_gamma_ev": 1.049, "failures": ["It gave no response to a field. As VASP had left it, its gap in r²SCAN is under 0.25 eV, which is too narrow for a finite field."], "structure_from_the_learned_potential": {"cubic_cell_side_angstrom": 14.746, "positions_angstrom": {"Sb": [[8.983, 1.31, 6.244], [2.289, 12.261, 4.743], [6.899, 3.774, 2.145], [11.42, 10.006, 0.655], [14.298, 1.185, 8.623], [8.8, 12.807, 1.859], [13.646, 7.638, 12.987], [5.302, 10.241, 6.905], [8.972, 7.167, 5.955], [0.305, 13.173, 11.754], [11.86, 10.093, 10.456], [14.223, 9.351, 4.362], [2.976, 13.634, 8.708], [7.354, 10.777, 11.05], [14.508, 11.148, 7.932], [9.53, 13.244, 8.915], [5.89, 1.502, 9.134], [0.515, 14.419, 1.011], [0.969, 6.127, 5.177], [3.816, 6.533, 12.838], [4.156, 6.938, 1.728], [3.84, 0.866, 13.304], [0.335, 1.178, 4.915], [7.654, 13.577, 14.003], [12.255, 12.379, 3.534], [4.391, 12.79, 1.078], [3.614, 3.149, 4.037], [8.394, 2.035, 10.506], [10.727, 4.941, 8.752], [14.573, 2.457, 12.53], [10.833, 1.527, 1.351], [12.294, 4.291, 5.207], [3.19, 3.527, 10.275], [10.932, 3.991, 12.689], [6.201, 9.936, 3.148], [9.779, 6.66, 1.806], [9.722, 8.192, 12.848], [6.153, 4.914, 8.007], [12.762, 7.828, 6.951], [1.776, 9.888, 13.951]], "Se": [[8.92, 0.487, 2.826], [4.12, 5.781, 9.354], [6.801, 7.349, 7.519], [8.659, 10.81, 8.753], [11.195, 9.97, 3.246], [13.25, 10.266, 12.66], [7.642, 8.182, 11.331], [6.013, 11.574, 14.081], [13.563, 0.614, 2.87], [12.826, 1.423, 6.366], [1.6, 0.588, 10.953], [9.349, 4.614, 6.534], [10.169, 1.817, 8.578], [1.025, 7.642, 3.083], [4.215, 9.32, 4.753], [5.794, 7.333, 14.537], [5.951, 12.546, 3.166], [6.872, 0.124, 7.155], [12.889, 2.519, 10.334], [14.016, 8.948, 9.38], [0.533, 13.512, 6.208], [11.774, 6.824, 4.544], [1.273, 9.676, 6.314], [4.378, 12.734, 6.469], [2.106, 12.534, 13.534], [11.359, 12.991, 1.049], [14.673, 4.126, 3.854], [13.239, 5.034, 7.626], [6.142, 2.618, 4.333], [14.627, 11.468, 2.788], [12.481, 7.48, 0.57], [12.967, 3.949, 14.221], [11.822, 6.793, 11.355], [2.146, 11.427, 9.625], [2.115, 6.715, 0.061], [10.457, 7.628, 8.264], [4.346, 4.253, 1.485]], "Te": [[3.458, 1.762, 6.755], [5.189, 3.157, 12.42], [1.8, 2.125, 0.257], [12.297, 12.848, 9.733], [13.257, 14.654, 13.493], [5.292, 13.853, 10.467], [7.769, 10.388, 5.509], [10.026, 13.462, 6.151], [3.444, 9.154, 11.84], [3.78, 5.671, 5.26], [8.654, 9.302, 0.663], [3.178, 10.154, 1.642], [5.806, 0.755, 0.676], [7.91, 4.821, 10.342], [9.582, 11.721, 12.423], [10.149, 3.815, 2.844], [11.981, 10.634, 6.465], [9.26, 1.907, 13.812], [2.792, 14.603, 3.185], [1.342, 3.29, 7.651], [8.892, 5.64, 13.972], [7.28, 6.416, 3.321], [1.219, 5.031, 11.529]]}}, "structure_relaxed_by_dft": {"cubic_cell_side_angstrom": 14.827, "positions_angstrom": {"Sb": [[9.137, 1.318, 6.468], [2.116, 12.383, 4.698], [7.128, 3.706, 2.127], [11.485, 9.987, 0.592], [14.319, 0.989, 8.822], [8.876, 12.849, 1.898], [13.802, 7.668, 13.11], [5.218, 10.308, 7.022], [9.076, 7.216, 5.975], [0.297, 13.23, 11.839], [11.91, 10.019, 10.597], [14.293, 9.409, 4.362], [2.82, 13.612, 8.685], [7.287, 10.873, 11.162], [14.514, 11.248, 7.968], [9.568, 13.266, 9.121], [5.63, 1.512, 8.826], [0.314, 14.562, 0.92], [1.007, 6.166, 5.227], [3.872, 6.669, 12.979], [4.233, 7.041, 1.806], [3.894, 0.846, 13.405], [0.156, 1.364, 5.076], [7.734, 13.604, 14.132], [12.287, 12.447, 3.479], [4.425, 12.918, 1.122], [3.756, 3.236, 3.77], [8.189, 2.086, 10.658], [10.867, 4.994, 8.76], [14.668, 2.496, 12.565], [11.04, 1.374, 1.409], [12.335, 4.418, 5.206], [3.28, 3.594, 10.368], [11.122, 4.226, 12.518], [6.295, 10.111, 3.317], [9.895, 6.588, 1.773], [9.477, 8.262, 12.885], [6.374, 4.962, 8.142], [12.88, 7.901, 6.969], [1.713, 9.964, 14.223]], "Se": [[9.086, 0.424, 2.869], [4.261, 5.802, 9.412], [6.896, 7.386, 7.532], [8.701, 10.821, 8.923], [11.233, 10.062, 3.209], [13.454, 10.286, 12.695], [7.301, 8.277, 11.494], [6.074, 11.635, 14.24], [13.394, 0.934, 2.688], [12.862, 1.589, 6.573], [1.561, 0.569, 11.0], [9.438, 4.647, 6.568], [10.17, 1.893, 8.849], [1.114, 7.697, 3.16], [4.284, 9.382, 4.794], [5.85, 7.416, 14.696], [5.998, 12.717, 3.223], [7.047, 0.012, 7.233], [13.163, 2.728, 10.302], [14.053, 9.01, 9.365], [0.289, 13.642, 6.115], [11.815, 6.916, 4.52], [1.213, 9.8, 6.32], [4.281, 12.74, 6.527], [1.977, 12.649, 13.753], [11.422, 13.039, 0.992], [14.736, 4.202, 3.892], [13.303, 5.108, 7.64], [6.23, 2.613, 4.307], [14.672, 11.539, 2.76], [12.63, 7.571, 0.627], [13.026, 4.002, 14.181], [12.015, 6.917, 11.435], [2.049, 11.453, 9.765], [2.166, 6.863, 0.137], [10.573, 7.693, 8.249], [4.485, 4.325, 1.444]], "Te": [[3.707, 1.407, 6.683], [5.204, 3.151, 12.476], [1.815, 2.095, 0.228], [12.318, 12.813, 9.896], [13.266, 0.006, 13.453], [5.118, 14.013, 10.332], [7.743, 10.549, 5.748], [10.279, 13.59, 6.42], [3.343, 9.277, 12.047], [3.776, 5.585, 5.288], [8.716, 9.146, 0.682], [3.204, 10.31, 1.763], [5.945, 0.799, 0.603], [7.982, 4.905, 10.529], [9.599, 11.556, 12.617], [10.224, 3.669, 2.898], [12.014, 10.679, 6.436], [9.706, 1.669, 12.989], [2.62, 14.687, 3.146], [1.472, 2.805, 7.47], [8.981, 5.536, 14.038], [7.432, 6.309, 3.313], [1.343, 5.112, 11.612]]}}, "structure_as_vasp_had_left_it": {"cubic_cell_side_angstrom": 14.808, "positions_angstrom": {"Sb": [[9.176, 1.312, 6.427], [2.13, 12.216, 4.656], [7.003, 3.721, 2.196], [11.442, 10.03, 0.585], [14.424, 1.135, 8.758], [8.878, 12.893, 1.97], [13.734, 7.586, 13.126], [5.313, 10.404, 7.011], [9.08, 7.23, 6.005], [0.307, 13.276, 11.843], [11.963, 9.987, 10.6], [14.164, 9.381, 4.276], [2.829, 13.573, 8.648], [7.335, 10.884, 11.106], [14.545, 11.122, 7.929], [9.664, 13.267, 9.143], [5.647, 1.481, 8.655], [0.486, 14.477, 1.0], [0.925, 6.161, 5.186], [3.876, 6.64, 12.961], [4.18, 7.019, 1.811], [3.932, 0.861, 13.389], [0.313, 1.107, 4.9], [7.757, 13.572, 14.124], [12.329, 12.516, 3.449], [4.449, 12.861, 1.074], [3.635, 3.212, 3.86], [7.879, 2.101, 10.671], [10.715, 4.86, 8.783], [14.656, 2.461, 12.555], [10.867, 1.553, 1.251], [12.38, 4.261, 5.222], [3.351, 3.586, 10.325], [11.04, 4.128, 12.595], [6.31, 10.076, 3.293], [9.801, 6.696, 1.837], [9.535, 8.265, 12.896], [6.3, 5.051, 8.078], [12.853, 7.754, 6.999], [1.741, 9.982, 14.134]], "Se": [[8.968, 0.564, 2.761], [4.206, 5.868, 9.409], [6.888, 7.478, 7.554], [8.765, 10.837, 8.881], [11.228, 10.097, 3.205], [13.486, 10.232, 12.721], [7.393, 8.285, 11.454], [6.079, 11.611, 14.161], [13.548, 0.694, 2.796], [12.977, 1.524, 6.464], [1.616, 0.624, 11.014], [9.316, 4.638, 6.558], [10.006, 1.911, 8.864], [1.028, 7.645, 3.085], [4.332, 9.377, 4.842], [5.82, 7.416, 14.676], [6.004, 12.682, 3.196], [7.1, 14.758, 7.143], [13.027, 2.58, 10.348], [14.097, 8.95, 9.392], [0.244, 13.465, 6.038], [11.85, 6.836, 4.572], [1.193, 9.675, 6.234], [4.261, 12.805, 6.441], [2.101, 12.619, 13.636], [11.408, 13.065, 1.004], [14.728, 4.121, 3.886], [13.212, 4.984, 7.684], [6.121, 2.614, 4.388], [14.668, 11.506, 2.684], [12.537, 7.57, 0.649], [13.035, 4.037, 14.178], [11.934, 6.927, 11.415], [2.114, 11.369, 9.667], [2.134, 6.825, 0.109], [10.542, 7.635, 8.279], [4.438, 4.305, 1.464]], "Te": [[3.25, 1.55, 6.598], [5.336, 3.161, 12.512], [1.852, 2.1, 0.232], [12.436, 12.784, 9.85], [13.305, 14.761, 13.526], [5.158, 14.028, 10.249], [7.812, 10.614, 5.684], [10.404, 13.578, 6.427], [3.374, 9.244, 11.958], [3.711, 5.626, 5.273], [8.643, 9.256, 0.671], [3.214, 10.257, 1.732], [5.931, 0.785, 0.642], [7.883, 4.917, 10.486], [9.632, 11.688, 12.526], [10.213, 3.79, 2.854], [12.031, 10.585, 6.452], [9.583, 1.75, 13.389], [2.724, 14.601, 3.173], [1.454, 3.241, 7.784], [8.953, 5.609, 14.056], [7.329, 6.347, 3.358], [1.344, 5.022, 11.583]]}}, "notes_on_the_results": {"why_null": "Values of youngs_modulus_gpa, bulk_modulus_gpa and shear_modulus_gpa that aren't known to be sound are left out."}, "run_times": ["melt and quench on a learned NEP in LAMMPS, and an anneal on PET-MAD-S 1.6, 6 runs (100 atoms): 1,340 to 1,721 s each on 4 vCPUs (AMD EPYC).", "r²SCAN+rVV10 relaxation in our DFT code, 6 runs (100 atoms): 85 to 462 s each on 8 vCPUs (AMD EPYC, Intel Xeon).", "r²SCAN optical spectrum and HSE06 levels in our DFT code, 6 runs (100 atoms): 125 to 226 s each on 16 vCPUs (AMD EPYC, Intel Xeon)."]}